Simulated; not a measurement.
{"formula": "HgSb4S8", "space_group": "C2/c", "property": "a calculation that gave no result", "of": "the gap in a hybrid made for molecules, with unscreened exchange at long range", "method": {"name": "a long-range corrected hybrid, starting from the crystal as relaxed in r²SCAN+rVV10", "program": "The DFT code and perhaps", "settings": {"hybrid": "CAM-B3LYP"}, "in_general": "CAM-B3LYP (Yanai et al., 2004) and LC-ωPBE (Vydrov and Scuseria, 2006) lack a crystal's screening. Spin–orbit coupling and zero-point motion are left out. Allowing for those, in our tests CAM-B3LYP's gaps were 1 to 3 eV too wide in semiconductors and main-group oxides, and LC-ωPBE's 4 to 5, reaching 5 and 7 with partly filled d shells. CAM-B3LYP was within about 1 eV in alkali halides and alkaline-earth fluorides. The DFT code gives the levels and the moments. Our own scripts find the band edges, taking levels between the k-mesh's points from a like hybrid of shorter range."}, "notes": ["Its times may leave out other runs that it had begun."], "structure": {"cell": {"a": 21.714, "b": 3.926, "c": 30.305, "beta": 104.1}, "sites": [["Hg", "4a", 0, 0, 0], ["Hg", "4e", 0, 0.5022, 0.25], ["Sb", "8f", 0.0745, 0.0202, 0.8693], ["Sb", "8f", 0.0746, 0.4828, 0.1193], ["Sb", "8f", 0.2142, 0.4727, 0.0423], ["Sb", "8f", 0.2142, 0.0449, 0.7921], ["S", "8f", 0.0387, 0.0023, 0.672], ["S", "8f", 0.0387, 0.4982, 0.4221], ["S", "8f", 0.0924, -0.0022, 0.5596], ["S", "8f", 0.0923, 0.4999, 0.3096], ["S", "8f", 0.1822, 0.4846, 0.2286], ["S", "8f", 0.1823, 0.0059, 0.9787], ["S", "8f", 0.2225, 0.0103, 0.6486], ["S", "8f", 0.2224, 0.4933, 0.8986]], "relaxed_in": "r²SCAN+rVV10", "starting_structure": "a measured one from the Crystallography Open Database"}, "notes_on_the_results": {"notes": ["The run of CAM-B3LYP didn't finish."]}, "run_times": {"this_calculation": ["CAM-B3LYP single point (52 atoms, 12 k-points): 14 min on 32 vCPUs (AMD EPYC).", "The DFT code, double-range-separated hybrid single point with band energies, unfinished (52 atoms, 12 k-points, bands at 3 k-points): 10 h on 32 vCPUs (Intel Xeon).", "Together these used 327 vCPU-hours."]}}